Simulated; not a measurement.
{"formula": "CsCoRe2O8", "space_group": "C2/m", "property": "refractive index and optical absorption", "method": {"name": "r²SCAN+U by independent particles, moved to HSE06's gap, without excitons, local fields, phonons or spin–orbit coupling", "program": "dft", "known_error": "We have no test on magnets, and in our tests on 54 other crystals with direct gaps over 1.2 eV, it missed the refractive index measured below the gap by 3% on average."}, "notes": ["In a magnet one shift for all transitions is crude, and those within an ion's own shell, which colour many such crystals, are missing. If p, d or f levels of Re form a band edge, spin–orbit coupling mixes them, which can brighten a weak or forbidden transition, though not one that parity forbids, and can shrink the spread between polarisations.", "The onsets share the error of HSE06's gap. In our tests on 44 magnetic insulators of 3d metals, HSE06 missed the measured gap, mostly an edge of absorption, by 0.7 eV on average, and was usually too wide.", "Coordinates of k are in the reciprocal axes of the conventional cell.", "The remaining notes are on the crystal's structure and ground state.", "In our tests on oxides, the gap in r²SCAN with a U missed measured ones by 0.5 eV on average, and was about as often too wide as too narrow.", "r²SCAN+U can choose the wrong magnetic order, or give one to a crystal that really has none."], "caution": "Some of these results are doubtful; see the notes after them.", "structure": {"cell": {"a": 9.269, "b": 5.898, "c": 8.427, "beta": 95.03}, "sites": [["Cs", "2a", 0, 0, 0], ["Co", "2c", 0, 0, 0.5], ["Re", "4i", 0.369, 0, 0.7], ["O", "4i", 0.2142, 0, 0.5692], ["O", "4i", 0.3231, 0, 0.8954], ["O", "8j", 0.0293, 0.2573, 0.33]], "relaxed_in": "r²SCAN+U (U = 2.3 eV on Co)", "starting_structure": "a calculated one from the Alexandria database"}, "values": {"refractive_index_at_long_wavelengths": 2.49, "electronic_permittivity": 6.18, "refractive_index_at_589_nm": 2.32, "refractive_index_at_589_nm_by_polarisation": {"perpendicular to the ab plane": 2.03, "along b": 2.31, "along a": 2.59}, "birefringence_at_long_wavelengths": 0.706, "birefringence_at_589_nm": 0.565, "abbe_number": null, "onset_of_direct_absorption_at_1_per_μm_eV": 0.75, "onset_above_band_gap_eV": 0.02, "onset_of_direct_absorption_at_10_per_μm_eV": 1.11, "direct_absorption_at_589_nm_per_μm": 3.2, "efficiency_of_an_ideal_solar_cell_0.5_μm_thick_by_direct_absorption_percent": 20.9}, "ground_state": {"method": "r²SCAN+U", "program": "dft", "energy_above_hull_meV_per_atom": 62, "magnetic_order": "ferromagnetic", "kind_of_order_is_decided_in_this_method": false}, "notes_on_the_results": {"notes": ["Every transition is moved down by 0.16 eV, which makes the least direct gap 0.73 eV, as in HSE06. That is also its band gap.", "The transition across r²SCAN+U's least direct gap, at the zone-boundary point k = (1, 0, 0), is weak: its Kane energy 2|p|²/m is 0.26 eV, as a mean over polarisations. No transition at that point up to 3.0 eV higher has a mean Kane energy of 1 eV.", "Some polarisation reaches 1 per μm at 0.73 eV, and at 1.11 eV all of them do, a spread of 0.38 eV. The first polarisation lies nearly perpendicular to the bc plane and the last at 12° from c, 87° apart.", "Up to 8 eV, the mean ε₂, smoothed by 0.1 eV, has peaks of 6.9 at 1.2 eV, 2.7 at 2.7 eV, 5.4 at 5.2 eV and 3.4 at 7.4 eV.", "Light of 589 nm lies above the direct gap, so the index there is the real part of a complex one, which we haven't tested and which can change fast with the wavelength. The mean index rises by 0.2722 from 656 to 486 nm, for an Abbe number of 4.9, which doesn't count, since the crystal absorbs at or near those wavelengths.", "Sunlight (AM1.5G) offers 59.2 mA/cm² above the band gap of 0.73 eV, of which a film 500 nm thick on a mirror, with no reflection at its front, absorbs 50.9. With only the radiative loss of a perfect absorber with that gap, a film's efficiency would be 20.9%.", "Where absorption is strong near so narrow a direct gap, a small error in that gap changes the index greatly, even at long wavelengths. So the index, the permittivity and any birefringence may be far off.", "The remaining notes are on the crystal's structure and ground state.", "The magnetic order is undecided, since the lowest states are too close to rank with confidence."]}, "run_times": {"this_property": ["HSE06 single point with band energies (12 atoms, 36 k-points, bands at 3 k-points, spin-polarised): 72 s on 16 vCPUs (Intel Xeon).", "PBEsol+U single point (12 atoms, 16 k-points, spin-polarised): 11 s on 4 vCPUs (Intel Xeon).", "HSE06 single point (12 atoms, 36 k-points, spin-polarised): 72 s on 16 vCPUs (Intel Xeon).", "r²SCAN+U single point with independent-particle optics (12 atoms, 196 k-points, 114 bands, k·p interpolation between the k-points, spin-polarised): 80 s on 16 vCPUs (Intel Xeon).", "r²SCAN+U single point with independent-particle optics (12 atoms, 196 k-points, 1 k-point for the optics, 33 empty bands, spin-polarised): 56 s on 16 vCPUs (Intel Xeon).", "Together these used 75 vCPU-minutes."]}}